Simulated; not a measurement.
{"property": "binding of a point defect to a dislocation", "host": "GaSb", "host_structure": "zinc-blende", "dislocation": "90° Shockley partial", "burgers_vector": "1/6⟨112⟩, 2.50 Å long", "line": "⟨110⟩", "glide_plane": "{111}", "core": "Ga core", "form": "glide set, with the double-period reconstruction", "defect": "Mn in place of Ga", "series": ["Substitutes for Ga, and its vacancy, at the 90° Shockley partial (Ga core; double period) in GaSb, by defect", "Mn in place of Ga at the dislocations of GaSb, by dislocation"], "definition": "The defect's energy in the perfect crystal less that at its best place found at the core, each over the same cell without it, so that a positive value means attraction. The defect is defined by the atoms added and removed, and may take any shape. The main value has the Fermi level at the middle of each method's own gap, and on each side the charge that HSE06 makes stable there, among those found. The cores' own bands keep their filling.", "cell": "A periodic cell of 576 atoms, 17.3 Å long along the line, has two straight dislocations of opposite sign, joined by a ribbon of intrinsic stacking fault. Each lies 21 Å from the nearest other, and the cell was strained to cancel its mean stress, except along the line. The two cores are chemically unlike, and can carry opposite charges, which shifts each one's electrostatic potential. One dislocation takes the defect.", "method": "Plane-wave PAW DFT in our DFT code, at 0 K, with no vibrations or spin–orbit coupling. Every run has a cutoff of 330 eV (the middle of its fade, and below the program's default for many elements), with our DFT code's larger frozen core for Sb, and Gaussian smearing of 0.01 eV. r²SCAN relaxed the structures, at its own lattice. The values in HSE06 and a dielectric-dependent r²SCAN hybrid (6.4% exact exchange, which is 1/ε∞ in r²SCAN) are single points on those. Each supercell's energy follows our DFT code's search for lower electronic states, magnetic ones included. The reference is a perfect supercell of 576 atoms with the same length along the line. Forces are under 0.02 eV/Å, at the k-point (¼, ¼, ¼). Charged cells have Kumagai and Oba's correction, with r²SCAN's static permittivity (a mean of 16.8), and the two cells are aligned by the potential at the atoms farthest from the cores. A charge counts only where our own test finds its carriers bound to the defect, and not spread through the cell or along a core. A carrier that only a hybrid's own relaxation would trap is missed.", "search": "At the core the learned potential PET-OMat made 64 relaxations, from unlike sites and from random leaps. At each charge of the main search another learned potential relaxed 44 starts. DFT relaxed 21 structures: the lowest of those and some sites picked for their strain or bonding, and at other charges its own lowest and some with a bond opened. The perfect crystal was searched likewise, with 5 in DFT.", "known_errors": "This kind of calculation missed its small check against measurements. In Si, r²SCAN binds neutral O 44% and neutral B 90% more strongly than measured, and neutral Au 53% more weakly, though measurements average over sites. A weaker check of sites, mostly against images of nitride alloys, passed with 9 of 10: in eight cases in GaN, AlN and diamond (four from one experiment) r²SCAN puts the solute on the observed side of the core, as its size alone would, and in GaN it picks the dislocation that gathers more Al, but not the one that gathers more Mg. Binding energies in other hosts, and the charge levels, are unchecked. In 15 repeats, a cell with 1.8 times the atoms changed r²SCAN's binding by 0.025 eV (3%) on average, and by up to 0.08 eV (20%) for a charged dopant in GaAs. In 5, a longer line changed it by 0.016 eV (1%) on average. In 29 random cases, two searches from different seeds, one twice as wide and neither with exchanges of atoms, gave main values within 0.05 eV in 25. For a vacancy and an interstitial in SiC they differed by 0.6 and 0.7 eV (19 and 66%). In 6 cases the energy at some charge differed by over 0.1 eV, so the other charges and the levels are less sure. On 67 bindings in 14 semiconductors, r²SCAN in VASP differed by 0.024 eV (2%) on average, and at most by 0.18 eV (43%), for Cu in InP. That leaves out five in which VASP ended in another spin state, and those in which it gave no value. In 58 tests of r²SCAN, PBEsol and RPBE on small cells, these settings gave forces within 0.5% of those at 600 eV with the default cores.", "doubts": ["A charged defect's binding here includes the electrostatic potential of a charged line, which depends on the distance to the other core, and in a real crystal on its screening.", "Some of these results are doubtful; see the notes after them."], "charge": {"at_the_core": -1, "in_the_perfect_crystal": -1}, "binding_energy_eV": {"r²SCAN": 0.14, "HSE06": 0.17, "dielectric-dependent r²SCAN hybrid": 0.15}, "agreement": "All find attraction. They span 0.03 eV, or 20% of their mean size.", "by_charge": {"+2": {"r²SCAN at the core": "1 Ga + 3 Sb at 2.59–2.80 Å, 4.0 μB, and metastable, as freeing carriers to a band gains 0.13 eV", "r²SCAN in the perfect crystal": "not calculated"}, "0": {"r²SCAN at the core": "4 Sb at 2.71–2.75 Å, 4.0 μB", "r²SCAN in the perfect crystal": "4 Sb + 5 Ga at 2.65–3.20 Å, 4.0 μB, and metastable, as freeing carriers to a band gains 1.92 eV"}, "−1": {"r²SCAN at the core": "4 Sb at 2.71–2.76 Å, 5.0 μB", "r²SCAN in the perfect crystal": "4 Sb at 2.68 Å, 5.0 μB", "binding_eV": {"r²SCAN": 0.14, "HSE06": 0.17}}, "−2": {"r²SCAN at the core": "probably leaves carriers on the other dislocation", "r²SCAN in the perfect crystal": "not calculated"}}, "charge_levels": {"about": "Transitions between the charges that count, in eV above the perfect crystal's valence edge, so with no shallow, hydrogen-like ones. HSE06 has only the charges that r²SCAN makes stable, or nearly so, in or near its gap, at the core or in the crystal. The core's are given only within the window in which the clean core stays neutral, as judged by the clean array's bands and by opening a bond to trap two carriers.", "r²SCAN": {"crystal's_gap": 0.42, "in_the_perfect_crystal": "none found", "window": [0.07, 0.37], "at_the_core": {"0/−1": 0.21}, "binding_eV_with_the_Fermi_level_at_the_window's_ends": [0.28, 0.14]}, "HSE06": {"crystal's_gap": 0.78, "in_the_perfect_crystal": "none found", "window": [0.1, 0.68], "at_the_core": {"+2/0": 0.15, "0/−1": 0.27}, "binding_eV_with_the_Fermi_level_at_the_window's_ends": [0.43, 0.17]}}, "structures_in_r²SCAN": {"about": "Of the main states. Atoms are given in Å from the guest, with z along the line, and at the core y normal to {111}. The crystal's nearest neighbours are 2.66 Å apart. A Löwdin charge depends on its basis, and suits only a comparison of the two places.", "clean_core": {"period_ang": 8.67, "in_8.67_ang_of_line": {"rings_of_3_4_5_or_7_atoms": {"5": 4, "7": 8}, "atoms_without_their_four_usual_neighbours": {"Ga bonded to 1 Ga and 3 Sb": 4}}, "shortest_and_longest_bonds_ang": {"Ga–Sb": [2.61, 2.79], "Ga–Ga": [2.49, 2.5]}, "least_and_greatest_bond_angle_deg": [91, 135]}, "at_the_core": {"ang_from_the_core's_middle": 3.3, "side": "away from the extra half-plane (stretched)", "clean_site's_Voronoi_volume_percent_over_the_crystal's": 6.4, "clean_site's_neighbours": {"Sb": 4}, "electron's_potential_energy_at_the_clean_site_over_the_far_atoms'_eV": 0.1, "nearest_atoms": "4 Sb at 2.71–2.76 Å", "ang_off_its_site": 0.07, "host_atoms_that_moved_over_0.3_bonds": 0, "Lowdin_charge_e": 1.0, "moment_added_to_the_cell_muB": 5.0, "guest's_Hirshfeld_moment_muB": 4.46, "charge_correction_eV": 0.03, "atoms": ["Mn 0.00 0.00 0.00", "Sb -0.79 2.56 -0.42", "Sb -2.55 -0.93 0.11", "Sb 1.50 -0.87 -2.11", "Sb 1.53 -0.92 2.11", "Ga 0.84 3.62 1.36", "Ga 0.36 -0.02 4.29", "Ga -2.48 -3.58 0.10", "Ga 0.36 -0.01 -4.35", "Ga 1.43 -3.54 -2.12", "Ga -3.85 -0.07 -2.06", "Ga 1.44 -3.57 2.21", "Ga -3.83 -0.05 2.29", "Ga 4.06 -0.05 -2.07", "Ga 4.11 -0.10 2.25", "Ga -0.71 3.65 -2.88", "Ga -3.19 3.46 0.14", "Sb 0.89 2.59 3.92"]}, "in_the_perfect_crystal": {"nearest_atoms": "4 Sb at 2.68 Å", "ang_off_its_site": 0.01, "host_atoms_that_moved_over_0.3_bonds": 0, "Lowdin_charge_e": 0.99, "moment_added_to_the_cell_muB": 5.0, "guest's_Hirshfeld_moment_muB": 4.41, "charge_correction_eV": 0.04, "atoms": ["Mn 0.00 0.00 0.00", "Sb 1.27 -0.90 2.18", "Sb 1.27 -0.90 -2.18", "Sb 0.01 2.68 0.00", "Sb -2.52 -0.90 0.00", "Ga 0.04 -0.02 -4.33", "Ga 0.04 -0.02 4.33", "Ga -3.77 -0.02 -2.15", "Ga -1.23 3.56 -2.15", "Ga -3.77 -0.02 2.15", "Ga -1.23 3.56 2.15", "Ga -2.53 -3.53 0.00", "Ga 1.28 -3.53 2.19", "Ga 1.28 -3.53 -2.19", "Ga 2.49 3.56 0.00", "Ga 3.75 -0.02 2.19", "Ga 3.76 -0.02 -2.19"]}}, "notes_on_the_results": {"doubts": ["Our DFT code warned of gap_may_close in HSE06 and the dielectric-dependent r²SCAN hybrid."]}, "run_times": ["r²SCAN relaxation of the host alone in the dipole's cell, with a search for lower electronic states, in our DFT code (576 atoms): 64 s on one H100.", "a search of a defect's sites and shapes, with the learned potential PET-OMat, 2 runs (576 atoms): 99 to 145 s each on 16 vCPUs (AMD EPYC, Intel Xeon).", "r²SCAN relaxation of the defect in the dipole's cell, with a search for lower electronic states, in our DFT code, 21 runs (576 atoms): 103 to 260 s each on one H100.", "relaxations with a learned potential, and not DFT, 8 runs (576 atoms): 4 to 8 s each on one shared H100.", "r²SCAN relaxation of the host after the guest has left, in the dipole's cell, with a search for lower electronic states, in our DFT code (576 atoms): 237 s on one H100.", "HSE06 single point of the defect in the dipole's cell, with a search for lower electronic states, in our DFT code, 3 runs (576 atoms): 260 to 335 s each on one H100.", "HSE06 single point of the host alone in the dipole's cell, with a search for lower electronic states, in our DFT code (576 atoms): 132 s on one H100.", "r²SCAN relaxation of carriers that the clean core traps, in the dipole's cell, with a search for lower electronic states, in our DFT code, 2 runs (576 atoms): 65 to 146 s each on one H100.", "HSE06 single point of carriers that the clean core traps, in the dipole's cell, with a search for lower electronic states, in our DFT code (576 atoms): 147 s on one H100.", "dielectric-dependent r²SCAN hybrid single point of the defect in the dipole's cell, with a search for lower electronic states, in our DFT code (576 atoms): 292 s on one H100.", "dielectric-dependent r²SCAN hybrid single point of the host alone in the dipole's cell, with a search for lower electronic states, in our DFT code (576 atoms): 180 s on one H100.", "r²SCAN relaxation of the host alone in the perfect supercell, with a search for lower electronic states, in our DFT code (576 atoms): 57 s on one H100.", "r²SCAN relaxation of the defect in the perfect supercell, with a search for lower electronic states, in our DFT code, 5 runs (576 atoms): 106 to 204 s each on one H100.", "HSE06 single point of the defect in the perfect supercell, with a search for lower electronic states, in our DFT code (576 atoms): 316 s on one H100.", "HSE06 single point of the host alone in the perfect supercell, with a search for lower electronic states, in our DFT code (576 atoms): 136 s on one H100.", "dielectric-dependent r²SCAN hybrid single point of the defect in the perfect supercell, with a search for lower electronic states, in our DFT code (576 atoms): 299 s on one H100.", "dielectric-dependent r²SCAN hybrid single point of the host alone in the perfect supercell, with a search for lower electronic states, in our DFT code (576 atoms): 161 s on one H100."]}